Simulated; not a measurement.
{"formula": "AcRhRuO6", "space_group": "P312", "property": "relaxed structure and formation energy", "method": {"name": "r²SCAN", "program": "dft", "known_error": "On oxides and halides in our tests, it missed measured formation enthalpies by 0.07 eV per atom and volumes by 1% on average."}, "notes": ["A learned potential took the relaxation's first steps, and DFT finished it. No distortion of lower symmetry was looked for, except any that an order of spins or orbitals brings, so the crystal may be unstable against one.", "The values with spin–orbit coupling rest on a further run, with no atom moved and the spins started along c. All the others leave it out.", "The hull is built from a list of measured and predicted phases of these elements, in the same method. Most of those were relaxed by a learned potential and then loosely by DFT, which in a few left the potential's cell as it was.", "In our tests the cohesive energies of 22 transition metals missed by 0.4 eV per atom on average, and a compound carries its elements' errors in proportion.", "The formation energy is relative to fcc Rh, fcc Ac, hcp Ru and O₂ molecules.", "Our list of phases has no other structure of this formula, so none was compared.", "Actinium has no stable isotope, so this crystal is radioactive.", "Without a U, r²SCAN can turn an insulating oxide or halide with moments into a metal.", "The magnetic orders were compared without spin–orbit coupling, which is strong on Rh and Ru, and can change which is lowest.", "r²SCAN can give a metal moments that are too large, or that the real one lacks, and can choose the wrong order."], "caution": "Some of these results are doubtful; see the notes after them.", "structure": {"cell": {"a": 5.236, "c": 5.288}, "sites": [["Rh", "1a", 0, 0, 0], ["Ac", "1d", "1/3", "2/3", 0.5], ["Ru", "1e", "2/3", "1/3", 0], ["O", "6l", 0.3394, 0.0469, 0.7959]], "relaxed_in": "r²SCAN", "before_relaxation": {"source": "a calculated one from the Alexandria database", "space_group": "P312", "cell": {"a": 5.317, "c": 5.252}, "sites": [["Rh", "1a", 0, 0, 0], ["Ac", "1d", "1/3", "2/3", 0.5], ["Ru", "1e", "2/3", "1/3", 0], ["O", "6l", 0.3398, 0.0472, 0.7932]]}}, "values": {"formation_energy_eV_per_atom": -1.803, "energy_above_hull_meV_per_atom": 23, "cohesive_energy_eV_per_atom": 5.39, "band_gap_eV": 0.0, "states_at_fermi_level_per_eV_per_atom": 0.15, "unenhanced_sommerfeld_coefficient_mJ_per_K2_per_mol_of_atoms": 0.34, "density_g_per_cm3": 6.97, "volume_Å3_per_atom": 13.95, "magnetic_order": "ferrimagnetic", "kind_of_order_is_decided_in_this_method": false, "net_moment_μB_per_formula_unit": 2.0, "formation_energy_with_spin_orbit_eV_per_atom": -1.805, "band_gap_with_spin_orbit_eV": 0.0, "states_at_fermi_level_with_spin_orbit_per_eV_per_atom": 0.15, "dimensions_of_bonding": 3, "is_polar": false, "nearest_neighbours_Å": {"Ru–O": 1.94, "Rh–O": 1.99, "Ac–O": 2.52}, "neighbours": {"Rh": "6 O at 1.99 Å [RhO₆ octahedron, angles 78 to 96°]", "Ac": "6 O at 2.52 Å [AcO₆ octahedron, angles 86 to 95°]", "Ru": "6 O at 1.94 Å [RuO₆ octahedron, angles 80 to 96°]", "O": "1 Ru at 1.94 Å, 1 Rh at 1.99 Å (Ru–O–Rh 101°) and 1 Ac at 2.52 Å"}, "shortest_distances_of_other_pairs_Å": {"Rh–Ru": 3.02}, "lowest_mixture_of_other_formulas": [{"formula": "Ac4Ru6O19", "space_group": "I23", "share_of_atoms": 0.448, "formation_energy_eV_per_atom": -2.134, "structure_is_by_analogy": true}, {"formula": "Ac4Rh6O19", "space_group": "I23", "share_of_atoms": 0.358, "formation_energy_eV_per_atom": -1.937, "structure_is_from": "Alexandria"}, {"formula": "Rh2RuO6", "space_group": "P4_2/mnm", "share_of_atoms": 0.167, "formation_energy_eV_per_atom": -1.063, "structure_is_by_analogy": true}, {"formula": "O2", "space_group": "C2/m", "share_of_atoms": 0.028, "formation_energy_eV_per_atom": -0.028, "structure_is_from": "the Materials Project"}], "energy_above_that_mixture_meV_per_atom": 23}, "notes_on_the_results": {"notes": ["The states at the Fermi level are averaged over about 0.1 eV. Its bands overlap so little that this average may be what gives it most of them, so they and the Sommerfeld coefficient are only rough.", "Through its 6 O, Rh shares edges with 3 Ru, and corners with 6 Ac. Through its 6 O, Ac shares corners with 6 Rh and 6 Ru. Through its 6 O, Ru shares edges with 3 Rh, and corners with 6 Ac.", "The magnetic order is undecided, since the lowest states are too close to rank with confidence.", "A distortion to a lower symmetry strains the crystal by up to 1.2% and shifts atoms by up to 0.04 Å, which is averaged out in the structure that is given.", "It has no gap, as the valence and conduction bands overlap, by at least 0.04 eV.", "With spin–orbit coupling it has no gap, as the valence and conduction bands, of both spins together, overlap by at least 0.05 eV. Without it there is none, as they overlap by at least 0.04 eV. The two overlaps come from different k-points, so a change in them needn't all be the coupling's."]}, "run_times": {"relaxation_and_ground_state": ["The learned potential PET-MAD, first guess at the structure, which DFT may not use (9 atoms): 16 s on 4 vCPUs (AMD EPYC).", "r²SCAN single point, 15 runs (9 atoms): from 19 s (7×7×7 k-mesh, light settings) to 5.4 min (240 k-points, spin-polarised, light settings) on 4 vCPUs (Intel Xeon), summing to 21 min.", "r²SCAN single point, 20 runs (spin-polarised): from 12 s (18 atoms, 120 k-points, light settings) to 6.5 min (18 atoms, 600 k-points) on 16 vCPUs, summing to 23 min.", "r²SCAN relaxation, 7 runs (spin-polarised): from 43 s (9 atoms, 7×7×7 k-mesh, 6 steps) to 12 min (18 atoms, 150 k-points, 8 steps) on 16 vCPUs, summing to 31 min.", "r²SCAN single point with band energies, 3 runs (9 atoms, 720 k-points, spin-polarised): from 61 s (bands at 11 k-points) to 2.8 min (bands at 480 k-points) on 16 vCPUs (Intel Xeon), summing to 6.1 min.", "r²SCAN single point with density of states (9 atoms, 180 k-points, 1,440-point k-mesh for the density of states, spin-polarised): 79 s on 16 vCPUs (Intel Xeon).", "r²SCAN+SOC single point with density of states (9 atoms, 180 k-points, 1,440-point k-mesh for the density of states): 5.2 min on 16 vCPUs (Intel Xeon).", "r²SCAN+SOC single point with band energies (9 atoms, 180 k-points, bands at 18 k-points): 77 s on 16 vCPUs (AMD EPYC).", "Together these used 20 vCPU-hours."]}}